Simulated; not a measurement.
{"formula": "Sc5Sn3As", "space_group": "P6_3/mcm", "property": "Mössbauer parameters", "of": {"nucleus": "119Sn"}, "method": {"name": "r²SCAN", "program": "dft", "known_error": "In our tests its isomer shifts missed 27 measured ones by 0.12 mm/s on average, and its splittings were typically a quarter off, and too large for tin(II)."}, "notes": ["The parameters are for atoms at rest. Velocities are for the γ ray of 23.87 keV. The splitting has the sign of eQVzz, for the excited level's tabulated quadrupole moment Q of −132 mb (Stone, IAEA, INDC(NDS)-0833, 2021).", "The hyperfine field rests on the calculated magnetic order, leaves out its orbital and dipolar parts, and isn't given as a value. At Sb in Pd₂MnSb it was 15% too large (Phys. Rev. C 13, OSTI 7362589).", "The isomer shift is against CaSnO₃ or SnO₂, from the density at the nucleus by a straight line that is fitted to the measured shifts of 27 sites. How well it ranks similar crystals hasn't been tested.", "Spin–orbit coupling is left out, which can move the gradients at and beside Sn. In our tests it moved some heavy elements' by next to nothing, and Bi's in Bi₂Se₃ by over half.", "The gradients are those of the magnetic state, whose order, uneven filling of the orbitals or slight distortion can give a site a gradient or an asymmetry that the structure's symmetry forbids."], "caution": "The crystal's structure or ground state is in some doubt; see the notes after the results.", "values": {"sites": {"Sn": {"isomer_shift_mm_per_s": 1.83, "quadrupole_splitting_mm_per_s": -1.02, "Vzz_1e21_V_per_m2": 12.0, "asymmetry": 0.41, "Vzz_axis": "along c", "contact_hyperfine_field_T": null}}}, "structure": {"cell": {"a": 8.635, "c": 6.212}, "sites": [["Sc", "4d", "1/3", "2/3", 0], ["Sc", "6g", 0.2492, 0, 0.25], ["Sn", "6g", 0.6018, 0, 0.25], ["As", "2b", 0, 0, 0]], "relaxed_in": "r²SCAN", "starting_structure": "a guess, made by putting other elements into another crystal's structure, and relaxing or resizing it with learned potentials"}, "ground_state": {"method": "r²SCAN", "program": "dft", "energy_above_hull_meV_per_atom": 0, "magnetic_order": "antiferromagnetic"}, "notes_on_the_results": {"notes": ["At Sn the calculation gives a contact hyperfine field of zero.", "By Löwdin's projections, Sn's valence shell holds 1.45 s and 3.41 p electrons, of which the p orbital along the axis of Vzz holds 1.05 electrons, and the two across it 1.18 each on average. These counts move charge from anions to cations, so they compare only between sites with like neighbours, and to about 0.03 electron. In our tests an imbalance of under 0.2 electron followed the gradient poorly. In a few test crystals an s electron was worth about +3.6 mm/s of shift, and a p electron −0.4.", "The remaining notes are on the crystal's structure and ground state.", "Only some starts reach its moments, and DFT often gives such a metal moments that the real one lacks, so this one's may not be real."]}, "run_times": {"this_property": ["r²SCAN single point with electric field gradients, 2 runs (18 atoms, spin-polarised): 2.0 min (288 k-points) and 2.4 min (640 k-points) on 16 vCPUs (AMD EPYC).", "r²SCAN single point (18 atoms, 288 k-points, spin-polarised): 2.0 min on 16 vCPUs (AMD EPYC).", "Together these used 1.7 vCPU-hours."]}}